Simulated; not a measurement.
{"material": "amorphous Al₀.₆Si₀.₄O₁.₇ on monolayer MoS₂", "family": "amorphous insulators on monolayer channels", "design": {"channel": "MoS2", "host": "Al", "guest": "Si", "share": 0.4, "nitrogen": 0}, "what": "one periodic stack of amorphous Al₀.₆Si₀.₄O₁.₇ and monolayer MoS₂, with two interfaces", "formula": "Al30Mo12H8O89S24Si20", "method": "A stack is periodic, with one perfect trigonal prismatic sheet of 12 formula units between the two faces of a film of the insulator. The film was melted and quenched alone by the learned potential PET-MAD, with every mass set to 25 u, and four hydrogens on each face, which extra anions balance (two H₂O in an oxide). Restraints kept it within 21 Å, the anions apart, and each hydrogen on an anion near its face. That potential, with D3's dispersion, laid the sheet on the film and set the stack's height. Then r²SCAN+rVV10 relaxed its atoms for up to about eight steps at Γ, and r²SCAN at one other k-point lined up the sheet and the film's middle by the potentials at their atoms. The insulator's edges are medians over 6 cells of the glass alone, which PET-MAD quenched and r²SCAN relaxed. They are from PBE0 with 1/ε∞ of exact exchange, in one snapshot of PET-MAD's zero-point and 300 K vibrations. The sheet is cut from the 2H crystal, as r²SCAN+rVV10 relaxes that. Its edges are the free sheet's in HSE06, each moved as spin–orbit coupling moves r²SCAN's. The code is our DFT code, but for the crystal, the spin–orbit shifts and the glass's ε∞, which are VASP's.", "check_against_measurements": {"summary": "This method failed its check, against 20 barriers for holes by photoemission on MoS₂ and WS₂ of one or more layers. A change of insulator was 1.31 eV off (root mean square), where 0.5 was allowed and predicting no change gives 1.28. The values were 1.0 eV off, and the worst, one each of TiO₂ and ZnO, 2.5 eV. Three changes of channel on silica were 0.95 eV off, against 0.57. Six conduction edges by internal photoemission were from 0.4 eV too low to 1.4 eV too high. These figures are from before hydrogen was tethered to the anions in the melt. The channel's gap, which the barrier for electrons subtracts, is unchecked, as are the density, the permittivity and the bonds.", "properties": {}}, "caveats": ["The barriers rest on the dipoles of the film's faces, which the potential and the assumed amount of hydrogen set, and the standard errors leave that out. The potential feels no long-range field, and nothing keeps a film unpolarised. So a stack's barriers are for the film's middle, between faces whose own can differ by 2 eV. An insulator that is grown on a sheet may meet it quite differently, and its screening of the sheet's gap isn't included.", "A stack has a gap if r²SCAN gives it over 0.3 eV at its one k-point. The others are averaged in, and the mean is unsound if they are the majority.", "By our own rule, a cell is partly crystallised if its cations' strongest Bragg peak is over half a perfect crystal's. Glassy ones have 0.15 to 0.4 of it, and some lie between.", "The hybrid's gaps of these glasses can miss those of real films by about 2 eV either way. Silica's is 9.9 eV against a measured 8.9 (Afanas'ev and Stesmans, 2000).", "The quick quench leaves defects in some films, such as molecules of water, or silicon with under four anions."], "against_photoemission": "This very pair wasn't compared. In the check's Al₂O₃ on monolayer MoS₂, the insulator's conduction edge over the channel's valence edge is 0.31 eV above one group's measured value, and the barrier for holes is 0.61 eV below one group's measured value. In the check's Al₂O₃ on multilayer MoS₂, the barrier for holes is within 0.1 eV of the median of 2 series of measurements (whose values span 0.0 eV). In the check's Al₀.₇₁Hf₀.₂₉O₁.₆₅ on multilayer MoS₂, the barrier for holes is 0.25 eV below one group's measured value. This design may miss by another amount.", "this_stack": {"electron_barrier_ev": 2.609, "hole_barrier_ev": 3.439, "r2scan_gap_at_one_k_point_ev": 2.114}, "mean_of_all_stacks": {"electron_barrier_ev": 2.426, "hole_barrier_ev": 3.625, "percent_with_a_gap": 100.0}, "partly_crystallised": false, "strongest_bragg_peak_of_the_cations": 0.192, "closest_pair_across_without_hydrogen": {"atoms": "S–Al", "angstrom": 2.96}, "hydrogens_on_no_anion": 0, "oxygens_with_two_or_more_hydrogens": 3, "silicons_with_under_four_anions": 0, "quench_ps": 14.1, "structure_from_learned_potential": {"lattice_angstrom": [[11.0, 0.0, 0.0], [-5.5, 9.526, 0.0], [0.0, 0.0, 26.018]], "sites_fractional": [["Mo", 0.1962, 0.6856, 0.0512], ["S", 0.8658, 0.356, 0.9934], ["S", 0.8622, 0.3531, 0.1112], ["Mo", 0.3621, 0.0186, 0.0507], ["S", 0.0298, 0.6864, 0.9915], ["S", 0.0307, 0.6877, 0.1112], ["Mo", 0.1954, 0.1859, 0.0512], ["S", 0.864, 0.8544, 0.991], ["S", 0.8627, 0.8523, 0.1107], ["Mo", 0.3627, 0.5196, 0.0508], ["S", 0.0291, 0.1874, 0.9921], ["S", 0.0294, 0.1858, 0.1116], ["Mo", 0.5293, 0.8516, 0.0508], ["S", 0.1958, 0.519, 0.9915], ["S", 0.1979, 0.5211, 0.1114], ["Mo", 0.5297, 0.3536, 0.0505], ["S", 0.1954, 0.0195, 0.9911], ["S", 0.1957, 0.0189, 0.1107], ["Mo", 0.697, 0.687, 0.0501], ["S", 0.362, 0.353, 0.9911], ["S", 0.3634, 0.3532, 0.1107], ["Mo", 0.8635, 0.0193, 0.0515], ["S", 0.5293, 0.6858, 0.9907], ["S", 0.531, 0.6856, 0.1094], ["Mo", 0.6968, 0.1859, 0.0511], ["S", 0.3623, 0.8515, 0.991], ["S", 0.3628, 0.8529, 0.1107], ["Mo", 0.8634, 0.5215, 0.0517], ["S", 0.5302, 0.186, 0.991], ["S", 0.5298, 0.1866, 0.1099], ["Mo", 0.0291, 0.8528, 0.0509], ["S", 0.6972, 0.5203, 0.9908], ["S", 0.6954, 0.5211, 0.1105], ["Mo", 0.0313, 0.3537, 0.0522], ["S", 0.6972, 0.0184, 0.992], ["S", 0.6958, 0.0192, 0.1109], ["Al", 0.6352, 0.039, 0.6747], ["Si", 0.8153, 0.6071, 0.6894], ["Al", 0.1053, 0.4645, 0.2646], ["O", 0.6213, 0.4082, 0.4778], ["Al", 0.3664, 0.7218, 0.2636], ["Si", 0.8341, 0.4521, 0.244], ["Si", 0.3619, 0.0294, 0.6531], ["Si", 0.3936, 0.0107, 0.2576], ["O", 0.8046, 0.7452, 0.6851], ["O", 0.0382, 0.4169, 0.6034], ["O", 0.359, 0.5426, 0.7664], ["O", 0.7474, 0.9197, 0.2418], ["Si", 0.3612, 0.7761, 0.3876], ["Al", 0.2157, 0.0135, 0.7466], ["Si", 0.1327, 0.8189, 0.59], ["O", 0.5464, 0.7607, 0.4926], ["O", 0.0121, 0.1815, 0.6623], ["O", 0.3397, 0.3458, 0.8495], ["O", 0.2765, 0.8587, 0.3932], ["Si", 0.2538, 0.1037, 0.5599], ["O", 0.9429, 0.3975, 0.2319], ["Al", 0.8679, 0.5811, 0.3466], ["O", 0.1108, 0.6734, 0.5679], ["O", 0.5933, 0.8203, 0.7842], ["O", 0.9792, 0.3755, 0.7159], ["O", 0.779, 0.6714, 0.3356], ["O", 0.2517, 0.1254, 0.8008], ["O", 0.6094, 0.3274, 0.8285], ["O", 0.0084, 0.1141, 0.8731], ["O", 0.513, 0.6154, 0.6918], ["O", 0.8171, 0.518, 0.4098], ["Al", 0.8336, 0.0603, 0.8736], ["Al", 0.7732, 0.4164, 0.5149], ["O", 0.3039, 0.4039, 0.347], ["O", 0.838, 0.8993, 0.5271], ["Al", 0.6584, 0.8611, 0.5468], ["O", 0.9521, 0.5947, 0.6819], ["O", 0.0282, 0.0253, 0.4548], ["O", 0.5214, 0.8939, 0.4072], ["Si", 0.6529, 0.4557, 0.593], ["Si", 0.7061, 0.9891, 0.7669], ["O", 0.4928, 0.3926, 0.761], ["O", 0.2081, 0.9418, 0.5464], ["O", 0.0415, 0.7007, 0.3315], ["O", 0.3369, 0.1377, 0.6176], ["Si", 0.9045, 0.0289, 0.4844], ["Al", 0.4029, 0.4476, 0.7189], ["O", 0.8685, 0.3659, 0.7991], ["O", 0.117, 0.0501, 0.702], ["O", 0.5141, 0.4457, 0.5707], ["O", 0.6814, 0.3697, 0.2173], ["O", 0.2386, 0.8713, 0.639], ["Al", 0.6736, 0.235, 0.3339], ["Al", 0.3613, 0.3828, 0.4048], ["O", 0.7477, 0.258, 0.4868], ["O", 0.2289, 0.9107, 0.283], ["O", 0.9849, 0.8097, 0.6009], ["O", 0.8299, 0.9843, 0.7377], ["O", 0.4324, 0.3641, 0.2637], ["O", 0.4516, 0.6589, 0.8625], ["Al", 0.4582, 0.7148, 0.7316], ["O", 0.0939, 0.9726, 0.3641], ["O", 0.946, 0.1861, 0.5034], ["O", 0.4439, 0.9022, 0.2457], ["Al", 0.4577, 0.3752, 0.5099], ["O", 0.7634, 0.0895, 0.8164], ["O", 0.264, 0.2077, 0.4146], ["O", 0.3556, 0.1992, 0.5157], ["O", 0.3363, 0.768, 0.73], ["O", 0.3716, 0.0665, 0.7122], ["O", 0.0161, 0.1586, 0.3717], ["O", 0.5272, 0.6065, 0.3082], ["O", 0.245, 0.5505, 0.5329], ["O", 0.5157, 0.0569, 0.6328], ["O", 0.4991, 0.7215, 0.2191], ["O", 0.3663, 0.7292, 0.33], ["O", 0.5134, 0.069, 0.8458], ["Si", 0.6172, 0.8449, 0.4353], ["Al", 0.0411, 0.3793, 0.7846], ["O", 0.7837, 0.573, 0.5537], ["O", 0.1833, 0.6492, 0.2478], ["O", 0.1488, 0.4049, 0.84], ["O", 0.7764, 0.1932, 0.8929], ["Al", 0.9583, 0.3038, 0.6543], ["O", 0.0514, 0.3924, 0.3246], ["Si", 0.1058, 0.0956, 0.3995], ["Si", 0.2222, 0.7484, 0.7731], ["Al", 0.3315, 0.4999, 0.8332], ["O", 0.6326, 0.0671, 0.7393], ["Al", 0.1474, 0.2236, 0.8337], ["O", 0.9682, 0.4515, 0.5117], ["O", 0.6844, 0.4907, 0.6523], ["Al", 0.9349, 0.5004, 0.7414], ["O", 0.6619, 0.6349, 0.8257], ["Al", 0.3625, 0.6024, 0.4832], ["O", 0.7875, 0.4201, 0.3082], ["O", 0.2852, 0.4995, 0.2574], ["Al", 0.1682, 0.8744, 0.3513], ["O", 0.7871, 0.5386, 0.7494], ["Al", 0.6547, 0.4915, 0.7949], ["Si", 0.612, 0.745, 0.8416], ["O", 0.135, 0.136, 0.5798], ["O", 0.962, 0.3325, 0.4196], ["Si", 0.956, 0.265, 0.362], ["Si", 0.1004, 0.5248, 0.5574], ["Al", 0.6595, 0.1519, 0.5864], ["Si", 0.9073, 0.2973, 0.4773], ["Si", 0.3812, 0.458, 0.2934], ["O", 0.5563, 0.4713, 0.3884], ["O", 0.6798, 0.7531, 0.5936], ["Si", 0.6286, 0.6297, 0.3559], ["O", 0.7653, 0.9794, 0.4489], ["Al", 0.8367, 0.76, 0.5675], ["O", 0.3105, 0.8041, 0.8288], ["O", 0.6028, 0.2608, 0.3894], ["Al", 0.4205, 0.2677, 0.8125], ["Si", 0.6528, 0.4065, 0.4161], ["Al", 0.0003, 0.1059, 0.7228], ["O", 0.6338, 0.7326, 0.4008], ["O", 0.5213, 0.1508, 0.2921], ["O", 0.6755, 0.3223, 0.5736], ["O", 0.7174, 0.8763, 0.8762], ["O", 0.0977, 0.5825, 0.7769], ["O", 0.0684, 0.2285, 0.7729], ["O", 0.3142, 0.6454, 0.4268], ["O", 0.5975, 0.8648, 0.6775], ["O", 0.9185, 0.6234, 0.2394], ["Al", 0.5104, 0.2732, 0.2408], ["Al", 0.7157, 0.2315, 0.8297], ["Al", 0.0867, 0.7271, 0.265], ["O", 0.394, 0.4605, 0.4683], ["O", 0.2962, 0.3334, 0.675], ["O", 0.774, 0.1854, 0.6402], ["O", 0.7943, 0.1797, 0.3416], ["Al", 0.6597, 0.7509, 0.6618], ["O", 0.1492, 0.8408, 0.7646], ["O", 0.6509, 0.0081, 0.5571], ["O", 0.3882, 0.1105, 0.2134], ["Al", 0.1729, 0.1813, 0.6464], ["H", 0.5984, 0.8003, 0.2255], ["H", 0.7922, 0.8886, 0.2662], ["H", 0.5001, 0.6368, 0.2109], ["H", 0.741, 0.9946, 0.2586], ["H", 0.8128, 0.2571, 0.9217], ["H", 0.3515, 0.7515, 0.8437], ["H", 0.5006, 0.0631, 0.8826], ["H", 0.4451, 0.9719, 0.833]]}, "structure_after_r2scan": {"lattice_angstrom": [[11.0, 0.0, 0.0], [-5.5, 9.526, 0.0], [0.0, 0.0, 26.018]], "sites_fractional": [["Mo", 0.2581, 0.6958, 0.0485], ["S", 0.9264, 0.3638, 0.9897], ["S", 0.9239, 0.3626, 0.1089], ["Mo", 0.4237, 0.0283, 0.0487], ["S", 0.0912, 0.6953, 0.9884], ["S", 0.0918, 0.6969, 0.1086], ["Mo", 0.2583, 0.1957, 0.0493], ["S", 0.9246, 0.8634, 0.9879], ["S", 0.9249, 0.8623, 0.1083], ["Mo", 0.4249, 0.5292, 0.049], ["S", 0.0937, 0.1974, 0.9894], ["S", 0.0913, 0.1955, 0.1094], ["Mo", 0.5911, 0.8621, 0.0481], ["S", 0.2581, 0.5284, 0.9889], ["S", 0.2586, 0.5302, 0.1092], ["Mo", 0.5915, 0.3628, 0.0493], ["S", 0.2581, 0.0301, 0.9883], ["S", 0.2559, 0.0266, 0.1083], ["Mo", 0.7583, 0.6962, 0.048], ["S", 0.4249, 0.3625, 0.9892], ["S", 0.4251, 0.3626, 0.1095], ["Mo", 0.9257, 0.0298, 0.0486], ["S", 0.5903, 0.6945, 0.9883], ["S", 0.5929, 0.6966, 0.1082], ["Mo", 0.7575, 0.1959, 0.0488], ["S", 0.4242, 0.8622, 0.9881], ["S", 0.4248, 0.8621, 0.1085], ["Mo", 0.9246, 0.5299, 0.0489], ["S", 0.5897, 0.1961, 0.9894], ["S", 0.5903, 0.1944, 0.1089], ["Mo", 0.0908, 0.8624, 0.0479], ["S", 0.7576, 0.5283, 0.9885], ["S", 0.7586, 0.5309, 0.1087], ["Mo", 0.0922, 0.3627, 0.0494], ["S", 0.7594, 0.03, 0.9887], ["S", 0.7576, 0.0286, 0.1085], ["Al", 0.6262, 0.0421, 0.6676], ["Si", 0.7954, 0.6085, 0.6896], ["Al", 0.0944, 0.461, 0.2702], ["O", 0.6086, 0.3956, 0.4791], ["Al", 0.357, 0.7174, 0.2631], ["Si", 0.8235, 0.4463, 0.2467], ["Si", 0.3521, 0.024, 0.6479], ["Si", 0.379, 0.0055, 0.2572], ["O", 0.7925, 0.7509, 0.6856], ["O", 0.0298, 0.4191, 0.6032], ["O", 0.3349, 0.5423, 0.7642], ["O", 0.7322, 0.9319, 0.2676], ["Si", 0.3573, 0.7782, 0.3862], ["Al", 0.2108, 0.0118, 0.744], ["Si", 0.1189, 0.8141, 0.5867], ["O", 0.5338, 0.7496, 0.4914], ["O", 0.9986, 0.1814, 0.6646], ["O", 0.3044, 0.3409, 0.8472], ["O", 0.276, 0.8649, 0.3903], ["Si", 0.2317, 0.0993, 0.5589], ["O", 0.9331, 0.3916, 0.2367], ["Al", 0.8604, 0.5747, 0.3493], ["O", 0.0943, 0.6695, 0.5619], ["O", 0.5732, 0.8257, 0.782], ["O", 0.9536, 0.3688, 0.7145], ["O", 0.7715, 0.6645, 0.3379], ["O", 0.2589, 0.1097, 0.7998], ["O", 0.5887, 0.333, 0.8294], ["O", 0.9751, 0.1274, 0.8791], ["O", 0.4989, 0.6179, 0.6927], ["O", 0.807, 0.5112, 0.4121], ["Al", 0.798, 0.0634, 0.8759], ["Al", 0.7562, 0.4128, 0.521], ["O", 0.2929, 0.4001, 0.3475], ["O", 0.8238, 0.8872, 0.5275], ["Al", 0.6409, 0.8461, 0.5469], ["O", 0.9243, 0.5848, 0.6795], ["O", 0.0219, 0.0216, 0.4574], ["O", 0.5171, 0.8922, 0.4072], ["Si", 0.6291, 0.4543, 0.5948], ["Si", 0.6919, 0.9958, 0.7651], ["O", 0.4716, 0.3968, 0.7621], ["O", 0.1838, 0.938, 0.5431], ["O", 0.0333, 0.6964, 0.3338], ["O", 0.3156, 0.13, 0.6157], ["Si", 0.8934, 0.0185, 0.4862], ["Al", 0.3842, 0.4489, 0.7178], ["O", 0.8456, 0.3675, 0.7978], ["O", 0.1098, 0.0575, 0.7036], ["O", 0.4945, 0.4469, 0.5694], ["O", 0.6716, 0.3655, 0.2197], ["O", 0.2328, 0.8645, 0.6327], ["Al", 0.6609, 0.2257, 0.3341], ["Al", 0.3506, 0.3731, 0.4039], ["O", 0.7255, 0.234, 0.5063], ["O", 0.214, 0.9081, 0.2831], ["O", 0.9727, 0.8025, 0.6025], ["O", 0.8211, 0.9863, 0.7428], ["O", 0.4157, 0.3543, 0.2636], ["O", 0.4277, 0.6618, 0.8596], ["Al", 0.4408, 0.717, 0.7301], ["O", 0.0738, 0.9636, 0.365], ["O", 0.9323, 0.1746, 0.5063], ["O", 0.4223, 0.8936, 0.2429], ["Al", 0.4428, 0.3707, 0.5097], ["O", 0.7338, 0.0912, 0.8164], ["O", 0.2553, 0.1975, 0.4125], ["O", 0.3347, 0.1963, 0.515], ["O", 0.3155, 0.7639, 0.7257], ["O", 0.361, 0.0567, 0.7071], ["O", 0.005, 0.158, 0.3766], ["O", 0.5204, 0.5956, 0.3082], ["O", 0.2262, 0.5404, 0.529], ["O", 0.5057, 0.0585, 0.626], ["O", 0.5074, 0.7301, 0.2237], ["O", 0.3674, 0.7305, 0.3293], ["O", 0.494, 0.0701, 0.8481], ["Si", 0.6078, 0.8368, 0.4352], ["Al", 0.0195, 0.3841, 0.7829], ["O", 0.7655, 0.5692, 0.5553], ["O", 0.1711, 0.6436, 0.2514], ["O", 0.125, 0.4186, 0.841], ["O", 0.751, 0.2034, 0.8931], ["Al", 0.9422, 0.3008, 0.6526], ["O", 0.0377, 0.3921, 0.3316], ["Si", 0.0934, 0.0888, 0.4012], ["Si", 0.1998, 0.7449, 0.768], ["Al", 0.3083, 0.5037, 0.8307], ["O", 0.6301, 0.0764, 0.7323], ["Al", 0.1111, 0.2436, 0.8414], ["O", 0.9467, 0.4409, 0.5115], ["O", 0.6585, 0.4961, 0.6537], ["Al", 0.9078, 0.494, 0.7392], ["O", 0.6409, 0.6405, 0.8244], ["Al", 0.3489, 0.5962, 0.4808], ["O", 0.7757, 0.4132, 0.3108], ["O", 0.275, 0.4979, 0.2595], ["Al", 0.1569, 0.873, 0.3519], ["O", 0.7667, 0.5411, 0.7494], ["Al", 0.6345, 0.4955, 0.7951], ["Si", 0.589, 0.7496, 0.8395], ["O", 0.114, 0.1318, 0.5802], ["O", 0.9102, 0.3041, 0.4233], ["Si", 0.9366, 0.2565, 0.3654], ["Si", 0.0859, 0.5207, 0.5553], ["Al", 0.6512, 0.1494, 0.5759], ["Si", 0.8812, 0.2783, 0.4835], ["Si", 0.3704, 0.4521, 0.2938], ["O", 0.546, 0.4595, 0.3885], ["O", 0.6649, 0.7434, 0.5943], ["Si", 0.6192, 0.6196, 0.3567], ["O", 0.7583, 0.9697, 0.4484], ["Al", 0.8241, 0.7545, 0.5698], ["O", 0.2861, 0.8055, 0.8237], ["O", 0.599, 0.251, 0.3922], ["Al", 0.3983, 0.2685, 0.813], ["Si", 0.6435, 0.3977, 0.4174], ["Al", 0.9901, 0.1085, 0.7258], ["O", 0.6201, 0.7219, 0.4008], ["O", 0.5072, 0.1434, 0.2929], ["O", 0.6507, 0.3218, 0.5776], ["O", 0.6897, 0.8791, 0.8756], ["O", 0.0755, 0.5791, 0.7728], ["O", 0.0515, 0.2335, 0.7762], ["O", 0.3035, 0.6465, 0.4255], ["O", 0.5866, 0.8679, 0.6747], ["O", 0.9068, 0.6175, 0.2418], ["Al", 0.4992, 0.2684, 0.2412], ["Al", 0.6923, 0.2377, 0.8299], ["Al", 0.0751, 0.7229, 0.2668], ["O", 0.3814, 0.4545, 0.4661], ["O", 0.2847, 0.3367, 0.672], ["O", 0.765, 0.184, 0.6315], ["O", 0.7815, 0.1678, 0.3388], ["Al", 0.6452, 0.751, 0.6621], ["O", 0.1248, 0.8337, 0.7569], ["O", 0.6299, 0.9894, 0.5559], ["O", 0.3778, 0.108, 0.2134], ["Al", 0.1581, 0.1797, 0.6469], ["H", 0.5972, 0.8129, 0.2365], ["H", 0.7824, 0.8923, 0.2846], ["H", 0.5255, 0.6533, 0.2214], ["H", 0.7518, 0.0136, 0.2883], ["H", 0.8071, 0.2761, 0.9176], ["H", 0.3284, 0.7557, 0.8398], ["H", 0.4787, 0.0587, 0.8848], ["H", 0.4207, 0.9801, 0.8325]]}, "definitions": "The barrier for holes is the channel's valence edge less the insulator's, and that for electrons is the insulator's conduction edge less the channel's. By our own rule, the glass's valence edge passes over one filled level for every 20 anions, which in oxides usually puts it 0.2 to 0.7 eV under the highest, and with nitrogen can put it further. Its conduction edge passes over up to as many empty levels that are spread over fewer than ten atoms.", "run_times": ["r²SCAN and HSE06 on the channel in our DFT code, 2 runs (3 to 12 atoms): 8 to 30 s each on 16 vCPUs (AMD EPYC, Intel Xeon).", "melt, quench and vibrations of the glass with PET-MAD, 6 runs (116 atoms): 2,317 to 2,415 s each on 4 vCPUs (AMD EPYC).", "r²SCAN relaxation of the glass in our DFT code, 6 runs (116 atoms): 118 to 211 s each on 16 vCPUs (AMD EPYC, Intel Xeon).", "levels of the glass in our DFT code, once with HSE06 and twice with dielectric-dependent PBE0, 6 runs (116 atoms): 167 to 314 s each on 16 vCPUs (AMD EPYC, Intel Xeon).", "melt and quench of the film with PET-MAD, 16 runs (147 atoms): 955 to 2,383 s each on 4 vCPUs (AMD EPYC, Intel Xeon).", "relaxation of the sheet on the film with PET-MAD and D3, 16 runs (183 atoms): 192 to 834 s each on 4 vCPUs (AMD EPYC, Intel Xeon).", "r²SCAN+rVV10 relaxation of the stack in our DFT code, 16 runs (183 atoms): 45 to 253 s each on 16 vCPUs (AMD EPYC, Intel Xeon)."]}